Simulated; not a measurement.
{"formula": "Hf4AuAlC2", "space_group": "P-6m2", "property": "orbital make-up of the electronic states", "method": {"name": "r²SCAN, with Löwdin's projections of the states", "program": "our DFT code", "known_error": "In our tests on 61 crystals, our DFT code and VASP agreed within 0.05 eV on a centre and 1 point on a share nine times in ten, but another choice of orbitals often changes a share by 10 to 60% of itself, and typically moves a centre by 0.1 eV, or by 0.3 for an early metal's d and 0.7 for a metal's p."}, "notes": ["Our DFT code projects the states on free atoms' orbitals, made orthogonal by Löwdin's method, and our own script averages over energy, so counts and shares are approximate.", "A shell's centre is the mean energy of the middle 80% of its filled states, over all its element's atoms, and its marks are the means around their 10% and 90% points. Its count includes its share of the bonds, so a formally empty shell has one too.", "Energies are from the Fermi level, and states are counted down to −12 eV, or −17 for Hf 5d, Al 3p and C 2p. A shell may have gaps between its marks, so its centre is a mean and needn't be a level. Weight in a distant band can pull a mark far out, and the centre too.", "Densities of states are of both spins, and are converged to about 5%, except beside narrow peaks and in dips. Those at the Fermi level are averaged over about 0.1 eV, so beside a steep edge they take in its tail.", "The rest of the states lies in shells that aren't named, such as most elements' outer s, or in no orbital, as between the atoms. Most metals' empty p shells aren't projected on, so their neighbours' counts and shares take in part of that weight.", "These states are calculated without spin–orbit coupling, which would split Au 5d and Hf 5d."], "values": {"filled_shells": {"Hf 5d": {"electrons_per_atom": 2.9, "centre_eV": -2.82, "lower_mark_eV": null, "upper_mark_eV": -0.5}, "Au 5d": {"electrons_per_atom": 9.5, "centre_eV": -4.87, "lower_mark_eV": -5.8, "upper_mark_eV": -3.4}, "Al 3p": {"electrons_per_atom": 2.3, "centre_eV": -2.25, "lower_mark_eV": -5.9, "upper_mark_eV": -0.7}, "C 2p": {"electrons_per_atom": 3.3, "centre_eV": -3.47, "lower_mark_eV": -5.3, "upper_mark_eV": -2.2}}, "states_at_the_fermi_level_per_eV_per_atom": 0.59, "mean_states_per_eV_per_atom_in_ranges_from_the_fermi_level": {"−1.5 to 0 eV": 0.55, "−0.3 to 0 eV": 0.5, "0 to 0.3 eV": 0.48, "0 to 1.5 eV": 0.32}, "shares_at_the_fermi_level_percent": {"Hf 5d": 68, "C 2p": 6, "Al 3p": 5, "Au 5d": 3, "the rest": 19}, "states_at_the_fermi_level_per_eV_per_atom_of_its_element": {"Hf 5d": 0.81, "Au 5d": 0.13, "Al 3p": 0.23, "C 2p": 0.14}}, "structure": {"cell": {"a": 3.27, "c": 14.208}, "sites": [["Hf", "2g", 0, 0, 0.3365], ["Hf", "2h", "1/3", "2/3", 0.1581], ["Au", "1a", 0, 0, 0], ["Al", "1d", "1/3", "2/3", 0.5], ["C", "2i", "2/3", "1/3", 0.2482]], "relaxed_in": "r²SCAN", "starting_structure": "a calculated one from the Open Quantum Materials Database"}, "ground_state": {"method": "r²SCAN", "program": "our DFT code", "energy_above_hull_meV_per_atom": 65, "magnetic_order": "none"}, "notes_on_the_results": {"notes": ["Part of Hf 5d lies far down, among the s bands, which pull its lower mark down to −7.8 eV, so that isn't given as a value.", "Within 1.5 eV of the Fermi level the density of states, per eV and atom and averaged over about 0.1 eV, is highest (0.80) at −1.45 eV. It stays above half of that from −1.68 to −0.53 eV, which reaches beyond those 1.5 eV. Within 1.5 eV of the Fermi level it is lowest (0.16) at +1.10 eV."]}, "run_times": {"this_property": ["Our DFT code, r²SCAN single point with density of states (8 atoms, 507 k-points, 2,645-point k-mesh for the density of states): 73 s on 4 vCPUs (AMD EPYC)."]}}